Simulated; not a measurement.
{"formula": "MgS", "space_group": "R3m", "property": "electronic permittivity and Born charges", "method": {"name": "HSE06 perturbation theory, with the ions held, on the structure from r²SCAN", "program": "dft", "known_error": "In our tests of HSE06 on 19 crystals without moments, the electronic permittivity was typically 2% from the measured one, and at worst 35% too low."}, "notes": ["The indices and the reflectance, at normal incidence, hold well below the gap and above the vibrations, and the polarisability is by Clausius and Mossotti's relation. A single permittivity is a mean over directions, and the single index and the reflectance follow from the mean electronic permittivity. The principal indices are listed lowest first, and the birefringence is their spread.", "Tensors have x along a and y in the plane of a and b, and a Born tensor is that of the atom at its site's listed position, with a row for each direction of the field. An element's sites are numbered in the structure's order.", "The structure's stability wasn't tested in HSE06.", "The remaining notes are on the crystal's structure and ground state.", "The gap in r²SCAN is typically 20 to 30% too narrow, by our tests."], "caution": "Some of these results are doubtful; see the notes after them.", "structure": {"cell": {"a": 4.015, "c": 39.012}, "sites": [["Mg", "3a", 0, 0, 0], ["Mg", "3a", 0, 0, 0.1662], ["Mg", "3a", 0, 0, 0.4164], ["Mg", "3a", 0, 0, 0.5831], ["S", "3a", 0, 0, 0.1033], ["S", "3a", 0, 0, 0.3536], ["S", "3a", 0, 0, 0.5201], ["S", "3a", 0, 0, 0.937]], "relaxed_in": "r²SCAN", "starting_structure": "a calculated one from the Alexandria database"}, "values": {"electronic_permittivity": 3.73, "refractive_index": 1.93, "principal_refractive_indices": [1.927, 1.927, 1.938], "birefringence": 0.011, "reflectance_below_the_gap": 0.101, "electronic_polarisability_Å3_per_formula_unit": 5.16, "electronic_permittivity_tensor": [[3.71, 0, 0], [0, 3.71, 0], [0, 0, 3.76]], "born_charges_e": [{"site": "Mg1", "mean": 1.91, "tensor": [[1.88, 0, 0], [0, 1.88, 0], [0, 0, 1.97]]}, {"site": "Mg2", "mean": 1.9, "tensor": [[1.91, 0, 0], [0, 1.91, 0], [0, 0, 1.88]]}, {"site": "Mg3", "mean": 1.9, "tensor": [[1.89, 0, 0], [0, 1.89, 0], [0, 0, 1.94]]}, {"site": "Mg4", "mean": 1.91, "tensor": [[1.9, 0, 0], [0, 1.9, 0], [0, 0, 1.91]]}, {"site": "S1", "mean": -1.91, "tensor": [[-1.89, 0, 0], [0, -1.89, 0], [0, 0, -1.94]]}, {"site": "S2", "mean": -1.9, "tensor": [[-1.9, 0, 0], [0, -1.9, 0], [0, 0, -1.91]]}, {"site": "S3", "mean": -1.91, "tensor": [[-1.89, 0, 0], [0, -1.89, 0], [0, 0, -1.94]]}, {"site": "S4", "mean": -1.9, "tensor": [[-1.9, 0, 0], [0, -1.9, 0], [0, 0, -1.91]]}]}, "measured": ["Measured on MgS (rock-salt, Fm-3m): electronic permittivity 5.11.", "Measured on MgS (Fm-3m): refractive index 2.271 (at 589 nm, 298 K).", "Measured on MgS (halite type, Fm-3m): refractive index 2.272 (at 589 nm).", "Measured on MgS (B1, Fm-3m): refractive index 2.271 (at 589 nm)."], "ground_state": {"method": "r²SCAN", "program": "dft", "energy_above_hull_meV_per_atom": 27, "magnetic_order": "none"}, "notes_on_the_results": {"notes": ["Those differ slightly, which adds to the error of any difference between the runs, and can by itself fail a check.", "The field's k-mesh was a little too coarse. So HSE06's response is corrected by two thirds of the change that r²SCAN shows from that mesh to a converged one, since HSE06's electronic permittivity changed by about that share in our tests. Uncorrected, the mean electronic permittivity is 3.68.", "The remaining notes are on the crystal's structure and ground state.", "The crystal lies 27 meV per atom above another structure of this formula, a measured one (COD 9008672) in space group Fm-3m."]}, "run_times": {"this_property": ["HSE06 single point (8 atoms, 16 k-points): 7 s on 16 vCPUs (AMD EPYC).", "HSE06 DFPT permittivity and Born charges with their ground state (8 atoms, 16 k-points): 3.5 min on 16 vCPUs (AMD EPYC).", "r²SCAN DFPT permittivity and Born charges with their ground state (8 atoms, 16 k-points): 34 s on 4 vCPUs (AMD EPYC).", "r²SCAN DFPT permittivity and Born charges with their ground state (8 atoms, 64 k-points, further k-points of its own for the field's response): 26 s on 4 vCPUs (AMD EPYC).", "Together these used 62 vCPU-minutes."]}}